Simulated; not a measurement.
{"material": "amorphous SiO₂/largely crystalline HfO₂ with an oxide layer of 75% Ta and 25% Lu", "family": "dipole layers between amorphous silica and largely crystalline hafnia", "design": {"dopant": "Lu", "codopant": "Ta", "share": 75}, "added_cations_1e14_per_cm2": {"Lu": 1.81, "Ta": 5.44}, "method": "Learned potentials made this structure. NEP89 quenched the two films, and PET-MAD relaxed them, and then, with every mass set to 25 u, melted the middle of the stack at 5000 K, held it at 3200 K for 4.5 ps, cooled it to 1400 K in 9 ps and then to 100 K, and relaxed it. r²SCAN at 500 eV (PAW, Γ point, dipole correction) then relaxed it for up to 12 steps, towards 0.12 eV/Å. Atoms tagged 0 stayed where the potentials put them, and those tagged 2 moved as one body. The undoped stacks' and crystalline oxides' values were calculated beforehand in the DFT code, with the same PAW files. A threshold shift is the vacuum step of a blank, which is the same stack with a layer of HfO₂, less this stack's.", "check_against_measurements": "This method missed its check: for six elements, differences between mean shifts were 0.32 V off, where 0.25 was allowed and predicting no change gives 0.44. That supports a large change's direction, and not its size. The other quantities are unchecked. No measured shift was compared for Lu.", "limits": "There is no silicon channel, gate metal or fixed charge, and the layer was put at the interface by hand. The potentials have no explicit long-range electrostatics. PET-MAD's energies favour large dipoles more than r²SCAN's do, so it probably exaggerates differences between layers. The slab's free faces can set its gap. The melt's height is fixed by an assumed volume for each oxide, which the added thickness mostly repeats.", "note": "This is one small glass. Its step scatters from glass to glass by 0.6 to 1.2 V, depending on the layer, so only the mean of many is a prediction. A state's shares are as the DFT code divides it among the atoms, and another division would give other shares.", "zero_of_the_shifts": "The blank only adds HfO₂ to HfO₂, which should shift nothing, yet its vacuum step lies 0.26 ± 0.05 V from that of the stack with no layer, for an unknown cause. So the zero of these shifts is unsure by about that much, and those from the blank were mostly more negative than the measured ones.", "threshold_shift_of_all_cells_V": {"mean": 0.035, "standard_error": 0.078, "cells": 127, "mean_from_the_stack_with_no_layer": 0.296}, "r2SCAN": {"vacuum_step_hafnia_less_silica_eV": -2.079, "slab_gap_eV": 4.173, "highest_filled_state_shares": {"O": 0.94, "Si": 0.01, "Hf": 0.02, "Ta": 0.01, "Lu": 0.03}, "lowest_empty_state_shares": {"O": 0.38, "Si": 0.0, "Hf": 0.4, "Ta": 0.22, "Lu": 0.0}, "threshold_shift_V": -0.306, "largest_force_left_eV_per_angstrom": 0.054, "dopants": {"Lu": {"effective_coordination_number": 4.62, "oxygen_bond_angstrom": 2.186, "share_of_its_oxygens_on_Si": 0.4, "share_of_its_oxygens_on_Hf": 0.1}, "Ta": {"effective_coordination_number": 4.91, "oxygen_bond_angstrom": 1.929, "share_of_its_oxygens_on_Si": 0.33, "share_of_its_oxygens_on_Hf": 0.38}}, "Si_O_Si_bridges": 43, "oxygens_on_one_Si": 10, "O_O_bonds": 0}, "structure_from_the_learned_potentials": {"cell_angstrom": [10.5, 10.5, 30.0], "elements": "O Si Si Si O O O Si O O O Si Si O Si O Si Si Si O Si O O Si O O O Si Si O O O O O Si O O Si O O Si O O O O Si O O Si O O O O Si O Si O O O Si Si O O Si O O O O O O O O Hf O O Hf O O O O Hf O O Hf Hf O Hf O O O Hf O Hf O O O O O Hf O Hf O O O Hf O O Hf O O Hf Hf O O Hf O O O O Hf Hf O O O O Hf O Hf O O Hf O O O Hf O O O Hf O Hf O O Hf Ta O O O Ta O O Ta Ta O O Lu O O O O O O O O O Ta O O Lu Ta", "tags": "11100011111001000110111001011001110001011000001100101011000001110010000121212211121221122211111221212111221211112122221122111122221211222222112111111111111111111111111111", "positions_angstrom": [[2.299, 4.2, 12.026], [3.838, 4.359, 11.587], [6.727, 6.986, 9.329], [1.159, 3.825, 6.178], [6.919, 7.622, 6.194], [6.469, 1.469, 6.415], [9.923, 4.394, 10.166], [0.08, 6.624, 14.158], [9.922, 0.57, 13.221], [7.82, 1.581, 14.472], [3.908, 8.407, 11.127], [8.874, 3.632, 6.504], [10.361, 4.846, 8.679], [4.437, 6.753, 18.904], [3.841, 4.795, 5.982], [1.033, 4.197, 7.765], [7.846, 0.888, 7.093], [7.486, 1.622, 10.025], [3.429, 9.777, 10.449], [4.77, 3.497, 5.583], [8.279, 4.438, 10.45], [8.337, 1.458, 11.412], [9.71, 8.034, 14.194], [8.081, 8.376, 7.078], [1.217, 0.791, 8.415], [7.913, 4.352, 12.005], [1.856, 8.238, 7.596], [5.034, 1.53, 11.908], [0.72, 10.348, 9.623], [8.982, 2.022, 6.797], [10.392, 9.069, 9.048], [7.722, 3.152, 9.634], [6.162, 7.461, 10.754], [6.696, 5.476, 14.72], [2.26, 1.358, 7.312], [3.602, 4.779, 7.581], [3.718, 9.927, 8.806], [9.38, 1.105, 14.658], [2.317, 4.683, 5.39], [3.826, 0.574, 11.391], [0.92, 4.242, 12.867], [7.567, 8.204, 8.637], [1.594, 2.268, 6.164], [10.159, 4.002, 5.552], [4.715, 6.122, 5.66], [6.066, 3.047, 6.466], [4.758, 3.158, 12.274], [5.989, 1.41, 10.601], [0.318, 7.854, 8.071], [0.245, 6.421, 8.845], [0.088, 0.922, 10.622], [8.157, 9.908, 6.537], [7.078, 9.469, 15.267], [4.162, 3.597, 8.524], [0.27, 5.784, 12.773], [4.957, 7.39, 11.844], [7.372, 3.883, 5.942], [3.384, 2.216, 8.125], [7.768, 0.681, 8.678], [3.17, 9.232, 7.429], [5.41, 7.195, 6.67], [3.974, 4.025, 10.027], [7.668, 5.746, 9.725], [9.883, 1.527, 11.912], [5.585, 6.609, 8.185], [2.811, 0.039, 6.536], [1.84, 9.653, 10.53], [9.612, 7.793, 6.95], [8.996, 4.578, 7.826], [4.389, 8.449, 6.738], [5.712, 3.369, 8.038], [5.291, 7.845, 13.326], [4.238, 10.423, 24.182], [6.225, 5.123, 17.27], [5.71, 10.424, 22.797], [3.398, 0.012, 20.56], [2.945, 8.68, 24.554], [8.23, 6.922, 22.602], [1.475, 7.06, 14.88], [9.313, 5.098, 17.608], [1.036, 1.669, 18.85], [8.233, 3.423, 22.604], [9.551, 5.414, 20.249], [4.238, 3.423, 24.184], [6.822, 5.176, 23.088], [7.107, 8.69, 21.002], [0.567, 4.766, 18.969], [5.705, 6.924, 22.794], [0.139, 1.673, 24.605], [0.138, 8.674, 24.607], [6.039, 1.753, 19.01], [10.238, 2.97, 19.947], [8.476, 3.564, 20.513], [7.466, 1.636, 20.814], [7.01, 6.986, 19.016], [2.984, 10.424, 22.596], [5.386, 8.672, 24.61], [1.753, 8.552, 20.897], [9.49, 3.423, 24.185], [4.496, 0.218, 18.651], [1.571, 5.178, 23.083], [1.978, 1.625, 20.863], [2.141, 3.439, 18.994], [1.763, 5.2, 20.858], [1.575, 1.675, 23.081], [0.454, 6.926, 22.792], [0.163, 2.985, 17.552], [6.825, 1.673, 23.09], [5.054, 8.748, 17.107], [10.06, 0.216, 19.28], [5.682, 8.56, 18.955], [8.279, 6.932, 20.539], [5.71, 3.424, 22.797], [7.053, 5.173, 20.954], [1.574, 8.676, 23.08], [0.459, 10.425, 22.791], [0.136, 5.175, 24.607], [5.383, 5.175, 24.61], [2.076, 10.272, 19.029], [3.395, 3.372, 20.521], [9.488, 6.924, 24.184], [8.236, 10.417, 22.604], [4.33, 5.161, 20.805], [7.031, 10.281, 18.968], [4.645, 1.621, 20.718], [8.382, 10.265, 20.416], [2.982, 3.426, 22.6], [9.492, 10.421, 24.183], [8.196, 5.176, 24.558], [8.199, 1.676, 24.559], [0.664, 8.811, 19.068], [2.942, 5.18, 24.554], [8.438, 3.751, 15.523], [9.418, 10.467, 15.801], [6.823, 8.674, 23.087], [2.978, 6.933, 22.598], [0.457, 3.426, 22.792], [2.946, 1.676, 24.553], [4.235, 6.925, 24.182], [5.386, 1.673, 24.61], [3.061, 6.837, 20.433], [2.247, 8.759, 16.999], [8.196, 8.673, 24.56], [5.742, 5.169, 19.243], [3.412, 10.293, 17.092], [7.651, 7.333, 16.322], [4.296, 0.118, 15.431], [4.412, 5.822, 11.905], [6.164, 0.588, 15.21], [7.275, 3.405, 18.976], [10.475, 2.987, 12.369], [7.813, 5.37, 16.412], [2.206, 6.824, 16.609], [9.56, 8.44, 20.228], [1.211, 4.17, 14.458], [7.095, 3.688, 13.722], [6.218, 1.48, 16.83], [10.403, 2.206, 15.134], [10.057, 8.309, 17.293], [4.331, 8.708, 20.482], [3.856, 6.428, 16.083], [4.768, 3.384, 18.953], [2.275, 1.233, 17.106], [1.602, 6.878, 18.772], [1.319, 5.153, 16.945], [10.42, 3.926, 15.937], [5.65, 1.174, 13.363], [9.719, 5.776, 15.221], [5.62, 7.41, 15.321], [8.979, 8.64, 15.832]]}, "structure_after_r2SCAN": {"cell_angstrom": [10.5, 10.5, 30.0], "elements": "O Si Si Si O O O Si O O O Si Si O Si O Si Si Si O Si O O Si O O O Si Si O O O O O Si O O Si O O Si O O O O Si O O Si O O O O Si O Si O O O Si Si O O Si O O O O O O O O Hf O O Hf O O O O Hf O O Hf Hf O Hf O O O Hf O Hf O O O O O Hf O Hf O O O Hf O O Hf O O Hf Hf O O Hf O O O O Hf Hf O O O O Hf O Hf O O Hf O O O Hf O O O Hf O Hf O O Hf Ta O O O Ta O O Ta Ta O O Lu O O O O O O O O O Ta O O Lu Ta", "tags": "11100011111001000110111001011001110001011000001100101011000001110010000121212211121221122211111221212111221211112122221122111122221211222222112111111111111111111111111111", "positions_angstrom": [[2.271, 3.919, 11.903], [3.802, 4.272, 11.572], [6.73, 6.967, 9.315], [1.159, 3.825, 6.178], [6.919, 7.622, 6.194], [6.469, 1.469, 6.415], [9.932, 4.366, 10.156], [0.017, 6.171, 14.032], [9.898, 0.151, 12.954], [7.872, 0.996, 14.357], [3.779, 8.334, 11.071], [8.874, 3.632, 6.504], [10.361, 4.846, 8.679], [4.491, 5.966, 18.659], [3.841, 4.795, 5.982], [1.033, 4.197, 7.765], [7.846, 0.888, 7.093], [7.426, 1.605, 10.006], [3.368, 9.751, 10.435], [4.77, 3.497, 5.583], [8.288, 4.411, 10.43], [8.142, 1.415, 11.495], [9.637, 7.556, 14.029], [8.081, 8.376, 7.078], [1.217, 0.791, 8.415], [7.899, 4.269, 11.966], [1.856, 8.238, 7.596], [5.001, 1.469, 11.87], [0.664, 10.361, 9.58], [8.982, 2.022, 6.797], [10.392, 9.069, 9.048], [7.745, 3.114, 9.615], [6.069, 7.392, 10.714], [6.676, 4.988, 14.553], [2.26, 1.358, 7.312], [3.602, 4.779, 7.581], [3.718, 9.927, 8.806], [9.434, 0.545, 14.469], [2.317, 4.683, 5.39], [3.812, 0.492, 11.415], [0.887, 3.902, 12.727], [7.567, 8.204, 8.637], [1.594, 2.268, 6.164], [10.159, 4.002, 5.552], [4.715, 6.122, 5.66], [6.066, 3.047, 6.466], [4.751, 3.09, 12.25], [5.9, 1.419, 10.518], [0.318, 7.854, 8.071], [0.245, 6.421, 8.845], [-0.26, 0.861, 10.383], [8.157, 9.908, 6.537], [7.118, 8.978, 15.161], [4.162, 3.597, 8.524], [0.207, 5.404, 12.626], [4.844, 7.318, 11.771], [7.372, 3.883, 5.942], [3.384, 2.216, 8.125], [7.768, 0.681, 8.678], [3.17, 9.232, 7.429], [5.41, 7.195, 6.67], [4.024, 4.028, 10.018], [7.682, 5.738, 9.728], [9.736, 1.289, 11.816], [5.585, 6.609, 8.185], [2.811, 0.039, 6.536], [1.776, 9.799, 10.576], [9.612, 7.793, 6.95], [8.996, 4.578, 7.826], [4.389, 8.449, 6.738], [5.712, 3.369, 8.038], [5.249, 7.753, 13.242], [4.324, 9.619, 23.947], [6.242, 4.339, 17.049], [5.796, 9.62, 22.562], [3.436, -0.749, 20.317], [3.031, 7.876, 24.319], [8.316, 6.118, 22.368], [1.444, 6.547, 14.717], [9.307, 4.438, 17.411], [1.033, 0.94, 18.586], [8.32, 2.619, 22.369], [9.611, 4.634, 20.038], [4.324, 2.619, 23.95], [6.908, 4.372, 22.854], [7.157, 7.884, 20.763], [0.622, 4.022, 18.756], [5.791, 6.12, 22.56], [0.225, 0.869, 24.37], [0.224, 7.87, 24.373], [6.083, 0.986, 18.832], [10.294, 2.215, 19.725], [8.532, 2.788, 20.288], [7.524, 0.842, 20.591], [7.077, 6.182, 18.774], [3.071, 9.62, 22.362], [5.472, 7.868, 24.375], [1.834, 7.802, 20.681], [9.576, 2.619, 23.95], [4.49, -0.432, 18.401], [1.658, 4.374, 22.848], [2.028, 0.855, 20.635], [2.188, 2.669, 18.755], [1.836, 4.417, 20.622], [1.661, 0.871, 22.847], [0.54, 6.122, 22.557], [0.179, 2.337, 17.329], [6.911, 0.869, 22.855], [5.031, 8.041, 16.915], [10.086, -0.53, 19.077], [5.74, 7.753, 18.707], [8.342, 6.147, 20.305], [5.796, 2.62, 22.563], [7.119, 4.391, 20.73], [1.66, 7.872, 22.846], [0.545, 9.621, 22.556], [0.223, 4.371, 24.373], [5.469, 4.371, 24.376], [2.103, 9.55, 18.796], [3.436, 2.596, 20.286], [9.574, 6.12, 23.95], [8.322, 9.613, 22.37], [4.388, 4.386, 20.572], [7.061, 9.49, 18.731], [4.703, 0.84, 20.531], [8.421, 9.472, 20.177], [3.069, 2.622, 22.366], [9.579, 9.617, 23.949], [8.282, 4.372, 24.324], [8.285, 0.872, 24.325], [0.717, 8.073, 18.86], [3.029, 4.376, 24.319], [8.448, 3.243, 15.266], [9.56, 9.885, 15.575], [6.91, 7.87, 22.853], [3.064, 6.129, 22.364], [0.544, 2.622, 22.558], [3.032, 0.872, 24.318], [4.321, 6.121, 23.948], [5.473, 0.869, 24.376], [3.129, 6.07, 20.191], [2.285, 8.054, 16.807], [8.282, 7.869, 24.326], [5.798, 4.369, 19.016], [3.413, 9.62, 16.858], [7.599, 6.786, 16.192], [4.352, -0.494, 15.244], [4.237, 5.777, 11.907], [6.194, 0.098, 15.029], [7.316, 2.635, 18.774], [10.409, 2.691, 12.259], [7.798, 4.821, 16.233], [2.251, 6.155, 16.372], [9.615, 7.666, 20.01], [1.183, 3.743, 14.303], [7.104, 3.201, 13.502], [6.257, 0.869, 16.677], [10.438, 1.684, 14.9], [10.053, 7.705, 17.126], [4.389, 7.952, 20.206], [3.868, 5.772, 15.737], [4.81, 2.599, 18.745], [2.201, 0.495, 16.829], [1.671, 6.169, 18.567], [1.336, 4.504, 16.762], [10.402, 3.376, 15.751], [5.659, 1.11, 13.315], [9.699, 5.301, 15.108], [5.616, 6.883, 15.089], [8.946, 8.103, 15.694]]}, "run_times": ["melt and quench of 2 cells with the learned potential PET-MAD, 64 runs (170 atoms): 3,289 to 6,056 s each on 4 vCPUs (AMD EPYC, Intel Xeon).", "r²SCAN relaxation, 127 runs (170 atoms): 133 to 1,243 s each on 16 vCPUs (AMD EPYC, Intel Xeon).", "HSE06 single point, 4 runs (170 atoms): 658 to 1,104 s each on 16 vCPUs (AMD EPYC, Intel Xeon)."]}